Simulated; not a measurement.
{"material": "amorphous TiO₂", "defect": "interstitial Au", "method": "These results are calculated by density functional theory, in the hybrid HSE06 unless a key names another functional. The film is modelled by 6 periodic cells, with no surface, which were chosen from 8 for a low energy and a wide gap. First the learned potential PET-MAD-S 1.6 quenched them from the melt at about 50 K/ps, with springs to keep hot anions from pairing. r²SCAN then aged each by keeping whichever of over 100 local disturbances lowered it, and r²SCAN+rVV10 relaxed it to zero stress. Plain r²SCAN then relaxed its atoms once more. Each site is a random hollow of a cell. The film only relaxes about the defect, and isn't melted or annealed with it, so an impurity that was there during growth may be bonded otherwise. The search can move the defect by a bond or more, and to another place at each charge. Our plane-wave PAW DFT code relaxed each charge at fixed volume and spin, first in r²SCAN (500 eV) from distorted starts and from the neighbouring charges' structures, and then in HSE06 (450 eV) from the best of those, at Γ. Spin–orbit coupling and zero-point motion are left out. Charged cells have Kumagai and Oba's correction, and vertical levels that of Gake et al., both in our own code, with the film's dielectric constants from perturbation theory in r²SCAN, at Γ in one to three of its cells.", "known_error": "In our tests, mostly on vacancies, H and main-group guests in oxides and nitrides, a site's thermodynamic level in HSE06 moved by 0.05 eV in VASP at the same structures (root mean square), by 0.2 in a cell four times as large, and by 0.2 with 60% more starts, which moved a mean of six sites by 0.1. Most hardly moved, and a few by 1 eV or more. Those starts moved HSE06's vertical levels by 0.4 eV, and formation energies in both HSE06 and r²SCAN by 0.2, apart from two sites in Si₃N₄. Where we compared them, HSE06's gaps of such cells lay from about 1.5 eV under measured ones (SiO₂ and AlN) to about 1 over (Nb₂O₅), so whether a level near an edge is in a real film's gap isn't settled.", "check_against_measurements": "In HSE06, eleven vertical levels in amorphous oxides were 0.9 eV from measured absorption, photoemission and detrapping energies (root mean square), which misses our bar of 0.6, though an absorption also has the attraction that these leave out. The error in a change was 1.2 eV, against 2.1 for predicting none. HSE06's thermodynamic levels in two silicate glasses failed against redox potentials in melts: under 80% of pairs were in order, and changes were worse than predicting none. A melt compensates each charge and these cells don't, and the errors follow the defect's charge, by about 1 eV for each unit.", "definitions": "A level is the Fermi level at which two relaxed charges are equal in energy, whatever barrier lies between them. A vertical level keeps the atoms of its first charge, and has no attraction between electron and hole. Each method's edges are its own highest filled and lowest empty levels of the same cell with nothing added. They can be tail states, and they and the film's own traps can lie on the miscoordinated atoms that a fast quench leaves. U is the level at which a charge gains an electron less that at which it loses one. It is given only at sites where every carrier is on or beside the defect, and the spin on the Au changes in both steps with no bond between anions made or broken, so its mean needn't be the difference of the mean levels. A carrier counts as spread if under about half of it lies in a sphere of 15 atoms' volume. So small a cell can't hold a shallow, hydrogen-like state. A state with no unpaired electron is spin-restricted. Each method has its own state of each charge, which is the lowest that it found, except that one with a spread carrier has to be 0.7 eV lower to count, and one with a carrier trapped elsewhere 0.5 eV. Charges that weren't tried can be lower, as the film itself can trap further carriers. A bond is any contact within 0.45 Å of the covalent radii's sum that no third atom bridges at over 80°. Formation energies have the Fermi level at the method's own valence edge, and exchange atoms with fcc Au. They leave out what the glass itself gained, where undoing the defect shows a gain. If the Au held all the change, its formal valence would be the charge. An atom's spin or share is that in its Voronoi cell.", "charges_tried": ["+3", "+2", "+1", "0", "−1"], "site": "1 of 6", "place_angstrom": [7.67, 1.3, 1.11], "the_host_cells_atoms_by_number_of_bonds_in_r2scan": {"O": {"2": 14, "3": 55, "4": 3}, "Ti": {"4": 1, "5": 11, "6": 22, "7": 2}}, "structure_before_relaxing_made_from_the_r2scan_host": {"lattice_angstrom": [[10.664, 0.099, 0.021], [0.099, 10.546, 0.112], [0.021, 0.118, 11.075]], "positions_angstrom": {"O1": [8.8, 3.4, 10.56], "O2": [9.72, 7.33, 10.16], "O3": [4.75, 6.49, 8.78], "O4": [3.1, 1.81, 10.62], "O5": [5.94, 9.86, 2.09], "O6": [5.13, 2.06, 8.07], "O7": [6.82, 10.5, 8.27], "O8": [3.29, 4.92, 2.75], "O9": [7.16, 10.32, 5.16], "O10": [10.29, 5.09, 1.02], "O11": [1.79, 2.48, 8.04], "O12": [2.86, 7.14, 7.31], "O13": [4.77, 0.85, 5.67], "O14": [10.26, 10.37, 5.11], "O15": [7.7, 7.9, 4.35], "O16": [4.46, 7.49, 2.28], "O17": [3.17, 9.18, 0.49], "O18": [6.52, 1.99, 11.0], "O19": [8.03, 10.03, 11.21], "O20": [10.56, 7.24, 7.83], "O21": [1.97, 7.42, 9.89], "O22": [2.68, 9.36, 2.98], "O23": [3.44, 0.05, 8.22], "O24": [3.84, 6.53, 4.94], "O25": [1.55, 10.35, 9.68], "O26": [4.18, 1.03, 3.21], "O27": [5.15, 9.0, 4.48], "O28": [8.65, 10.0, 3.05], "O29": [1.54, 6.83, 1.8], "O30": [9.84, 3.79, 7.91], "O31": [1.67, 1.27, 3.7], "O32": [7.6, 3.96, 4.65], "O33": [9.68, 2.14, 3.57], "O34": [9.09, 7.87, 1.73], "O35": [2.23, 4.7, 11.14], "O36": [9.08, 6.11, 3.54], "O37": [8.79, 5.57, 6.03], "O38": [9.51, 9.46, 8.94], "O39": [1.17, 9.17, 7.6], "O40": [0.3, 9.16, 2.86], "O41": [4.83, 3.27, 4.34], "O42": [8.1, 3.45, 1.87], "O43": [4.47, 4.78, 6.66], "O44": [0.3, 9.07, 0.34], "O45": [8.47, 1.62, 6.17], "O46": [6.2, 7.94, 11.08], "O47": [2.41, 3.32, 5.16], "O48": [3.74, 4.14, 9.2], "O49": [6.92, 1.63, 3.42], "O50": [5.19, 10.28, 10.47], "O51": [0.47, 2.68, 10.43], "O52": [5.61, 3.86, 1.54], "O53": [7.49, 5.64, 0.33], "O54": [6.21, 4.44, 9.73], "O55": [10.56, 7.53, 4.98], "O56": [2.18, 8.62, 5.2], "O57": [6.32, 6.72, 5.97], "O58": [9.71, 1.13, 1.04], "O59": [5.24, 8.75, 7.02], "O60": [1.5, 4.92, 8.7], "O61": [6.12, 5.5, 3.34], "O62": [4.41, 6.05, 11.19], "O63": [0.78, 4.79, 3.56], "O64": [0.85, 3.05, 1.94], "O65": [8.29, 8.88, 6.92], "O66": [8.31, 1.38, 9.09], "O67": [10.45, 3.67, 5.52], "O68": [1.2, 5.61, 6.14], "O69": [10.38, 1.09, 7.86], "O70": [7.39, 6.85, 8.74], "O71": [2.15, 0.57, 5.9], "O72": [7.06, 3.81, 7.34], "Ti73": [9.82, 2.92, 1.1], "Ti74": [3.1, 5.91, 9.79], "Ti75": [6.64, 3.42, 3.13], "Ti76": [5.33, 3.8, 8.12], "Ti77": [3.32, 10.65, 10.24], "Ti78": [4.73, 5.55, 1.94], "Ti79": [8.93, 7.76, 8.34], "Ti80": [7.44, 5.97, 4.61], "Ti81": [0.98, 4.05, 7.27], "Ti82": [3.41, 1.68, 4.71], "Ti83": [3.72, 8.1, 3.95], "Ti84": [9.38, 8.11, 3.58], "Ti85": [5.81, 10.7, 3.7], "Ti86": [1.64, 8.59, 1.57], "Ti87": [0.62, 2.85, 3.87], "Ti88": [0.65, 8.61, 9.5], "Ti89": [4.6, 6.89, 6.95], "Ti90": [1.29, 10.05, 4.34], "Ti91": [9.83, 2.5, 9.2], "Ti92": [6.24, 6.41, 10.04], "Ti93": [1.54, 0.41, 7.6], "Ti94": [1.39, 4.95, 1.73], "Ti95": [1.28, 7.54, 6.52], "Ti96": [9.12, 6.42, 0.58], "Ti97": [3.77, 4.58, 4.9], "Ti98": [5.05, 0.29, 7.38], "Ti99": [10.35, 5.62, 4.93], "Ti100": [9.4, 9.91, 1.3], "Ti101": [5.06, 8.83, 0.93], "Ti102": [8.68, 0.77, 4.37], "Ti103": [2.23, 3.2, 9.84], "Ti104": [8.46, 3.6, 6.33], "Ti105": [6.75, 8.65, 5.86], "Ti106": [7.0, 3.58, 0.18], "Ti107": [6.84, 0.49, 10.09], "Ti108": [8.76, 10.77, 7.73], "Au109": [7.67, 1.3, 1.11]}}, "gap_in_hse06_ev": 4.27, "gap_in_r2scan_ev": 3.01, "levels": [{"charges": "+3/+2", "above_valence_edge_in_hse06_ev": 1.74, "below_conduction_edge_in_hse06_ev": 2.52, "above_valence_edge_in_r2scan_ev": 1.15}, {"charges": "+2/+1", "above_valence_edge_in_hse06_ev": 1.34, "below_conduction_edge_in_hse06_ev": 2.93, "above_valence_edge_in_r2scan_ev": 0.6}, {"charges": "+1/0", "above_valence_edge_in_hse06_ev": 3.56, "below_conduction_edge_in_hse06_ev": 0.71, "above_valence_edge_in_r2scan_ev": 2.82, "notes_on_hse06": ["Here a carrier lies mainly on the film's atoms beyond the defect's first neighbours at charge 0, in a trap that the film has anyway or that the defect made."]}, {"charges": "0/−1", "above_valence_edge_in_hse06_ev": 3.61, "below_conduction_edge_in_hse06_ev": 0.66, "above_valence_edge_in_r2scan_ev": 2.97, "notes_on_hse06": ["Here a carrier lies mainly on the film's atoms beyond the defect's first neighbours at charge 0 and −1, in a trap that the film has anyway or that the defect made."]}, {"charges": "+3/+1", "above_valence_edge_in_hse06_ev": 1.54, "below_conduction_edge_in_hse06_ev": 2.73, "above_valence_edge_in_r2scan_ev": 0.88}], "vertical_levels": [{"from_charge": "+3", "to_charge": "+2", "above_valence_edge_in_hse06_ev": 3.23, "below_conduction_edge_in_hse06_ev": 1.04}, {"from_charge": "+2", "to_charge": "+3", "above_valence_edge_in_hse06_ev": 0.29, "below_conduction_edge_in_hse06_ev": 3.97}, {"from_charge": "+2", "to_charge": "+1", "above_valence_edge_in_hse06_ev": 2.89, "below_conduction_edge_in_hse06_ev": 1.38}, {"from_charge": "+1", "to_charge": "+2", "above_valence_edge_in_hse06_ev": 0.27, "below_conduction_edge_in_hse06_ev": 3.99}], "u_by_charge_in_hse06_ev": {"+2": -0.4}, "states_in_hse06": [{"charge": "+3", "unpaired_electrons": 0, "carriers": "on or beside the defect", "lowest_of_the_charges_tried_at_fermi_levels": "below 1.54 eV", "formation_energy_in_r2scan_ev": -2.8, "correction_included_in_hse06_ev": 1.31, "bonds_of_the_added_Au": "O at 1.91, O at 2.03, O at 2.07, O at 2.08 Å", "unpaired_electrons_tried_in_either_method": [0, 2], "starts": {"HSE06": 1, "r²SCAN": 24}, "largest_force_ev_per_angstrom": 0.03, "relaxed_positions_of_atoms_that_moved_over_0.15_angstrom": {"O1": [8.77, 3.35, 10.41], "O2": [9.82, 7.26, 10.06], "O3": [4.64, 6.76, 8.96], "O4": [3.08, 1.96, 10.75], "O5": [5.83, 9.98, 2.18], "O7": [6.78, 10.59, 8.41], "O8": [3.29, 4.18, 1.96], "O11": [1.56, 2.31, 8.15], "O12": [3.34, 7.09, 6.25], "O18": [6.15, 2.26, 10.98], "O19": [7.92, 10.21, 11.26], "O20": [10.5, 7.19, 7.59], "O24": [3.61, 6.02, 3.94], "O26": [4.07, 1.19, 3.35], "O29": [1.68, 6.75, 1.8], "O30": [9.81, 3.58, 7.79], "O31": [1.63, 1.4, 3.85], "O35": [1.99, 4.83, 10.94], "O39": [1.4, 8.95, 7.68], "O41": [4.4, 3.49, 4.58], "O42": [8.19, 3.46, 1.74], "O43": [4.59, 4.94, 6.89], "O47": [2.34, 3.28, 5.78], "O48": [3.76, 4.25, 9.33], "O49": [6.79, 1.69, 3.38], "O50": [5.15, 10.43, 10.59], "O52": [5.72, 4.0, 1.6], "O54": [6.23, 4.63, 9.71], "O56": [2.03, 8.66, 5.16], "O59": [5.37, 8.87, 7.1], "O60": [1.48, 4.75, 8.43], "O62": [4.44, 6.1, 11.41], "O68": [1.33, 5.57, 6.02], "O69": [10.38, 0.88, 7.74], "O70": [7.32, 7.0, 8.74], "Ti73": [9.9, 2.85, 0.92], "Ti74": [3.24, 5.97, 10.11], "Ti75": [6.92, 3.43, 3.07], "Ti78": [4.63, 5.65, 2.34], "Ti81": [0.97, 3.8, 7.04], "Ti82": [3.4, 1.83, 4.9], "Ti83": [3.63, 8.02, 4.1], "Ti85": [5.66, 10.78, 3.78], "Ti87": [0.47, 2.79, 3.75], "Ti89": [4.86, 7.05, 7.15], "Ti91": [9.99, 2.3, 9.04], "Ti92": [6.25, 6.6, 10.09], "Ti93": [1.58, 0.23, 7.6], "Ti95": [1.25, 7.45, 6.4], "Ti97": [3.49, 4.76, 5.4], "Ti103": [2.1, 3.41, 9.63], "Ti106": [7.22, 3.79, 0.03], "Ti107": [6.74, 0.63, 10.14], "Au109": [4.4, 2.89, 0.79]}}, {"charge": "+2", "unpaired_electrons": 1, "carriers": "on or beside the defect", "formation_energy_in_r2scan_ev": -1.65, "correction_included_in_hse06_ev": 0.81, "bonds_of_the_added_Au": "O at 1.99, O at 2.02, O at 2.27 Å", "atoms_with_most_spin": [{"atom": "Au109", "spin": 0.59}, {"atom": "O18", "spin": 0.16, "from_the_added_atom_angstrom": 2.3, "bonds": "Ti at 1.84, Ti at 1.90, Au at 2.27 Å"}], "other_minima": [{"uncorrected_energy_over_this_in_hse06_ev": 0.21, "unpaired_electrons": 1}], "unpaired_electrons_tried_in_either_method": [1], "starts": {"HSE06": 2, "r²SCAN": 21}, "largest_force_ev_per_angstrom": 0.028, "relaxed_positions_of_atoms_that_moved_over_0.15_angstrom": {"O3": [4.69, 6.74, 9.03], "O5": [5.83, 10.0, 2.16], "O8": [3.2, 4.56, 2.27], "O11": [1.61, 2.31, 8.11], "O12": [3.14, 7.15, 6.81], "O18": [6.4, 2.15, 10.92], "O24": [3.74, 6.2, 4.2], "O26": [4.1, 1.23, 3.31], "O30": [9.81, 3.59, 7.81], "O31": [1.63, 1.38, 3.82], "O35": [2.07, 4.76, 11.03], "O39": [1.31, 9.0, 7.65], "O41": [4.43, 3.46, 4.6], "O42": [8.21, 3.47, 1.76], "O43": [4.56, 4.96, 6.88], "O47": [2.29, 3.27, 5.68], "O48": [3.75, 4.25, 9.32], "O59": [5.36, 8.89, 7.11], "O60": [1.44, 4.72, 8.48], "O62": [4.48, 6.05, 11.43], "O66": [8.44, 1.3, 9.14], "O69": [10.37, 0.91, 7.74], "Ti73": [9.93, 2.88, 0.93], "Ti74": [3.24, 5.93, 10.14], "Ti75": [6.91, 3.46, 3.04], "Ti78": [4.62, 5.64, 2.31], "Ti81": [0.96, 3.81, 7.03], "Ti82": [3.37, 1.81, 4.85], "Ti85": [5.69, 10.82, 3.77], "Ti87": [0.49, 2.81, 3.79], "Ti89": [4.81, 7.07, 7.24], "Ti91": [9.97, 2.32, 9.06], "Ti92": [6.28, 6.55, 10.14], "Ti93": [1.56, 0.25, 7.58], "Ti97": [3.52, 4.73, 5.37], "Ti103": [2.1, 3.38, 9.63], "Ti106": [7.22, 3.73, 0.05], "Au109": [4.38, 2.65, 0.72]}}, {"charge": "+1", "unpaired_electrons": 0, "carriers": "on or beside the defect", "lowest_of_the_charges_tried_at_fermi_levels": "above 1.54 eV and below 3.56 eV", "formation_energy_in_r2scan_ev": -1.05, "correction_included_in_hse06_ev": 0.37, "bonds_of_the_added_Au": "O at 2.01, O at 2.01 Å", "unpaired_electrons_tried_in_either_method": [0, 2], "starts": {"HSE06": 2, "r²SCAN": 19}, "largest_force_ev_per_angstrom": 0.028, "relaxed_positions_of_atoms_that_moved_over_0.15_angstrom": {"O3": [4.74, 6.71, 8.97], "O4": [3.1, 1.87, 10.48], "O5": [5.83, 9.94, 2.18], "O6": [4.96, 2.16, 7.98], "O7": [6.78, 10.65, 8.29], "O8": [3.21, 4.75, 2.39], "O11": [1.7, 2.36, 8.06], "O12": [3.0, 7.21, 7.09], "O20": [10.5, 7.15, 7.63], "O24": [3.67, 6.36, 4.54], "O26": [4.1, 1.23, 3.25], "O30": [9.77, 3.62, 7.81], "O35": [2.11, 4.77, 11.05], "O41": [4.33, 3.43, 4.62], "O43": [4.44, 4.97, 6.83], "O47": [2.12, 3.22, 5.53], "O48": [3.71, 4.29, 9.24], "O59": [5.32, 8.87, 7.08], "O60": [1.37, 4.72, 8.52], "O62": [4.49, 6.03, 11.31], "O66": [8.41, 1.28, 9.14], "O67": [10.32, 3.72, 5.47], "O68": [1.34, 5.54, 6.04], "Ti73": [9.92, 2.91, 0.95], "Ti74": [3.2, 5.93, 10.04], "Ti75": [6.87, 3.48, 2.99], "Ti81": [0.92, 3.83, 7.07], "Ti82": [3.32, 1.81, 4.85], "Ti89": [4.72, 7.06, 7.19], "Ti97": [3.38, 4.75, 5.34], "Ti103": [2.12, 3.36, 9.64], "Au109": [3.56, 1.64, 1.36]}}, {"charge": "0", "unpaired_electrons": 1, "carriers": "some trapped elsewhere in the film", "lowest_of_the_charges_tried_at_fermi_levels": "above 3.56 eV and below 3.61 eV", "formation_energy_in_r2scan_ev": 1.77, "bonds_of_the_added_Au": "O at 2.00, O at 2.00 Å", "atoms_with_most_spin": [{"atom": "Ti74", "spin": 0.81, "from_the_added_atom_angstrom": 5.0, "bonds": "O at 1.94, O at 2.00, O at 2.04, O at 2.04, O at 2.10, O at 2.33 Å"}], "other_minima": [{"uncorrected_energy_over_this_in_hse06_ev": 0.35, "unpaired_electrons": 1}], "unpaired_electrons_tried_in_either_method": [1], "starts": {"HSE06": 4, "r²SCAN": 18}, "largest_force_ev_per_angstrom": 0.039, "relaxed_positions_of_atoms_that_moved_over_0.15_angstrom": {"O3": [4.81, 6.62, 8.83], "O8": [3.23, 4.88, 2.53], "O20": [10.49, 7.17, 7.68], "O26": [4.1, 1.17, 3.27], "O41": [4.43, 3.38, 4.54], "O43": [4.43, 4.89, 6.79], "O47": [2.23, 3.26, 5.57], "O60": [1.52, 4.81, 8.55], "Ti73": [9.93, 2.92, 0.94], "Ti75": [6.85, 3.47, 2.99], "Ti81": [0.99, 3.89, 7.11], "Ti82": [3.33, 1.78, 4.86], "Ti89": [4.65, 6.98, 7.07], "Ti97": [3.49, 4.69, 5.23], "Ti103": [2.19, 3.38, 9.72], "Au109": [3.56, 1.59, 1.39]}}, {"charge": "−1", "unpaired_electrons": 2, "carriers": "some trapped elsewhere in the film", "lowest_of_the_charges_tried_at_fermi_levels": "above 3.61 eV", "formation_energy_in_r2scan_ev": 4.74, "correction_included_in_hse06_ev": -0.34, "bonds_of_the_added_Au": "O at 2.00, O at 2.00 Å", "atoms_with_most_spin": [{"atom": "Ti90", "spin": 0.85, "from_the_added_atom_angstrom": 4.2, "bonds": "O at 1.97, O at 1.99, O at 2.06, O at 2.08, O at 2.12, O at 2.18 Å"}, {"atom": "Ti74", "spin": 0.81, "from_the_added_atom_angstrom": 5.0, "bonds": "O at 1.93, O at 2.00, O at 2.03, O at 2.05, O at 2.09, O at 2.31 Å"}], "unpaired_electrons_tried_in_either_method": [0, 2], "starts": {"HSE06": 3, "r²SCAN": 22}, "largest_force_ev_per_angstrom": 0.009, "relaxed_positions_of_atoms_that_moved_over_0.15_angstrom": {"O3": [4.81, 6.69, 8.9], "O5": [5.79, 9.94, 2.18], "O8": [3.22, 4.85, 2.4], "O11": [1.5, 2.36, 8.22], "O20": [10.47, 7.13, 7.59], "O24": [3.76, 6.41, 4.72], "O26": [4.02, 1.17, 3.32], "O31": [1.61, 1.52, 3.92], "O33": [9.54, 2.09, 3.6], "O41": [4.28, 3.45, 4.54], "O42": [8.2, 3.45, 1.76], "O43": [4.54, 4.94, 6.85], "O47": [2.33, 3.24, 5.93], "O49": [6.73, 1.71, 3.38], "O60": [1.55, 4.82, 8.56], "O61": [6.25, 5.45, 3.27], "O62": [4.54, 5.99, 11.23], "O66": [8.45, 1.27, 9.11], "O68": [1.36, 5.57, 6.03], "O69": [10.36, 0.95, 7.72], "Ti73": [9.91, 2.92, 0.9], "Ti75": [6.85, 3.48, 2.97], "Ti81": [0.97, 3.9, 7.14], "Ti82": [3.29, 1.84, 4.94], "Ti85": [5.71, 10.8, 3.78], "Ti87": [0.41, 2.85, 3.79], "Ti89": [4.71, 7.02, 7.15], "Ti91": [9.99, 2.36, 9.08], "Ti97": [3.43, 4.74, 5.41], "Ti103": [2.19, 3.38, 9.77], "Au109": [3.52, 1.59, 1.43]}}]}